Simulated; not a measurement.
{"formula": "BaV6O11", "space_group": "Cmcm", "property": "magnetocrystalline anisotropy and orbital moments", "method": {"name": "r²SCAN with spin–orbit coupling, by second variation with a local stand-in for r²SCAN's exchange–correlation kernel in the spins' response", "program": "dft", "known_error": "On insulators with first-row d³ or high-spin d⁵ ions in our tests, it missed the measured anisotropy by up to 0.35 meV per magnetic atom."}, "notes": ["The finest k-mesh has 1,176 points, with 212 empty bands and a smearing of 0.1 eV.", "An element's sites are numbered as they come in the structure.", "The remaining notes are on the crystal's structure and ground state.", "In our tests on oxides, the gap in r²SCAN with a U missed measured ones by 0.5 eV on average, and was about as often too wide as too narrow.", "r²SCAN+U can choose the wrong magnetic order, or give one to a crystal that really has none.", "With a U, an order of the d orbitals can distort a crystal far more than it really does."], "caution": "Some of these results are doubtful; see the notes after them.", "values": {"anisotropy_constant_MJ_per_m3": null}, "structure": {"cell": {"a": 5.801, "b": 10.159, "c": 13.315}, "sites": [["Ba", "4c", 0, 0.1692, 0.25], ["V", "4a", 0, 0, 0], ["V", "4c", 0, 0.8341, 0.25], ["V", "8d", 0.25, 0.25, 0], ["V", "8f", 0, 0.4965, 0.6469], ["O", "4c", 0, 0.6529, 0.25], ["O", "8f", 0, 0.1716, 0.5847], ["O", "8f", 0, 0.3262, 0.0765], ["O", "8g", 0.2212, 0.4279, 0.25], ["O", "16h", 0.2429, 0.0885, 0.0783]], "relaxed_in": "r²SCAN+U (U = 1 eV on V)", "starting_structure": "a calculated one from the Materials Project"}, "ground_state": {"method": "r²SCAN+U", "program": "dft", "energy_above_hull_meV_per_atom": 10, "magnetic_order": "ferromagnetic"}, "notes_on_the_results": {"notes": ["None of the figures below is given as a value, since r²SCAN loses the gap that the crystal has in its ground state.", "Spin–orbit coupling is added to the collinear state by second variation. In r²SCAN the spin moments within atomic spheres are V2 1.40, V4 1.42, V1 1.36, V3 1.13, O1 −0.03, O4 −0.04, O3 −0.04, O5 −0.05 μB. This calculation leaves out the U, so its moments and gap differ from the ground state's. The net spin moment gives μ₀M = 0.59 T.", "The easiest direction comes out as c. Spins along b cost 0.0059 meV per magnetic atom more, and along a, the hardest, 0.0152. The barrier between the first two is K = 0.0290 MJ/m³, to within about 0.0062 from the k-points and their smearing.", "Orbital moments within atomic spheres, in second variation, with the spins along c and then along b, and positive where parallel to the atom's spin: V2 −0.017 and −0.031; V4 −0.029 and −0.027; V1 −0.031 and −0.032; V3 −0.027 and −0.024 μB.", "The remaining notes are on the crystal's structure and ground state.", "The crystal's relaxation began in space group P6_3/mmc with 36 atoms in the primitive cell, and didn't keep that symmetry."]}, "run_times": {"this_property": ["r²SCAN single point with force-theorem magnetic anisotropy, 3 runs (36 atoms, spin-polarised): from 2.0 min (147 k-points) to 7.1 min (147 k-points, 1,176-point k-mesh for the non-self-consistent bands) on 16 vCPUs (AMD EPYC), summing to 11 min.", "pymatgen, Ewald sums of magnetic dipoles: 1 s on 4 vCPUs (AMD EPYC).", "Together these used 3.1 vCPU-hours."]}}